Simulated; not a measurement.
{"material": "A monolayer of NbOI₂, of NbOI₂'s type, at −1% biaxial strain", "series": ["A monolayer of NbOI₂: the biaxial strain changes"], "method": "Plane-wave PAW DFT in VASP, with static nuclei and a dipole correction, for a free-standing layer. It's relaxed in r²SCAN+rVV10 at 700 eV and 8×4 k-points, and everything is relaxed again in each of r²SCAN, PBEsol and LDA. The strain is from each method's own relaxed lattice (positive is tensile), and is held. No larger cell was tried, so an antipolar or other form could lie lower. HSE06 gives single points on the r²SCAN+rVV10 structures, at 450 eV and 6×4 k-points. Levels are generalised Kohn–Sham ones, on the mesh and the lines of symmetry, or for HSE06 on its mesh and at the main method's edges and valleys. Spin–orbit coupling is left out unless it's named, and starts with spin were tried in r²SCAN+rVV10. The layer's type of structure is assumed, and it may never have been made in that form. The polar form is tested by shaking it and relaxing it again without symmetry, in one cell. A reversal is the same in every cell, on the polar form's lattice. Its path is a climbing-image elastic band without symmetry, by way of the lowest of several forms that lie midway between the polarities. Any other of those that lies under that band's top gets a band too, and the lowest top, to within 1%, is the barrier. It's tested for a lower way beside it, by its curvatures or, if it's a midway form, by a shake. HSE06's barrier is only the highest of its energies at the summits and wells of r²SCAN+rVV10's path, and not its own saddle's. Real layers switch by nuclei and moving walls, so the barrier gives no coercive field or Curie temperature. The FFT grids are set by hand, so that compared runs share them, and VASP warns wherever one is under its accurate size.", "definitions": "The layer has metal–oxygen chains along x, which halogens bridge along y, in a rectangular cell of 8 atoms. Its polar shift is the metals' along x, from midway between their oxygens. The pairing is the difference between the long and short metal–metal distances along y. The polarisation is the dipole per area, from Berry phases on the straight way from no shift, and the effective charge is a metal's share of that dipole over the shift. The barrier is the top of the path over the polar form, with that form's lattice held.", "known_errors": ["Against measurements, r²SCAN+rVV10's mean absolute error, as a share of their mean, is 0.4% for lattice constants (16 values; 8% in changes between like cases, with 15 of 16 the right way; mark met); 21% for polar displacements in the types of NbOI₂ and CuInP₂S₆ (8 values, mostly too low; 33% in changes between like cases, with 5 of 5 the right way; mark missed); 5% for the metals' pairing in NbOI₂'s type (3 values, mostly too high; 16% in changes between like cases, with 3 of 3 the right way; mark met); and it's right on whether one cell is polar, antipolar or centred for 17 of 17 compounds (mark met). The marks are our own, and were set beforehand. Nearly all those measurements are of bulk crystals, and some at room temperature. They don't include the lattices of SnS, SnSe, GeS or GeSe, on which the methods differ far more.", "Polarisations and barriers weren't checked against measurements. In an early sample of these monolayers, r²SCAN+rVV10's barriers differ from the RPA's by 4.6% (4 cases, mostly above, and 8% at worst). A barrier depends steeply on the lattice. Repeats with other shakes and four times the search found no lower form, and moved the relaxed barriers by up to 0.2 meV a cell in SnS, GeSe and In₂Se₃, and 2.5 meV (0.9%) in CuInP₂S₆.", "In an early sample, Quantum ESPRESSO differs from VASP by 0.1% (2 cases, mostly below, and 0.8% at worst) in the polarisation, and 3.0% (2 cases, and 47% at worst) in the barrier. Each such percentage is the sum of the differences' sizes over the sum of the values'. A later case can differ by more than the sample's worst.", "Band edges and gaps weren't checked against measurements. These methods' gaps, HSE06's included, are usually under a free layer's quasiparticle gap."], "verdict": {"r²SCAN+rVV10": "The polar form is a local minimum.", "r²SCAN": "The polar form is a local minimum.", "PBEsol": "It has no polar well of 0.1 meV a cell or more.", "LDA": "It has no polar well of 0.1 meV a cell or more.", "methods_agree_on_whether_it_has_a_stable_polar_form": "no"}, "form_relaxed_from_a_polar_start": {"r²SCAN+rVV10": {"lattice_A": [3.855, 7.436], "thickness_A": 4.62, "polar_shift_A": 0.048, "pairing_A": 1.258}, "r²SCAN": {"lattice_A": [3.876, 7.474], "thickness_A": 4.61, "polar_shift_A": 0.089, "pairing_A": 1.264}, "PBEsol": {"lattice_A": [3.821, 7.392], "thickness_A": 4.57, "polar_shift_A": 0.0, "pairing_A": 1.229}, "LDA": {"lattice_A": [3.795, 7.328], "thickness_A": 4.55, "polar_shift_A": 0.0, "pairing_A": 1.213}, "r²SCAN+rVV10_bonds_A": ["Nb: 1 O at 1.88, 1 O at 1.98, 2 I at 2.78, 2 I at 2.89"], "tension_along_x_and_y_N_per_m": {"r²SCAN+rVV10": [-1.12, -0.81], "r²SCAN": [-1.03, -0.78], "PBEsol": [-2.35, -0.72], "LDA": [-2.75, -0.74]}, "polarisation_pC_per_m": {"r²SCAN+rVV10": 54.0, "r²SCAN": 96.0, "HSE06": 53.0}, "effective_charge_e": {"r²SCAN+rVV10": 10.1, "r²SCAN": 9.8, "HSE06": 9.8}, "gap_eV": {"r²SCAN+rVV10": 1.048, "r²SCAN": 1.108, "PBEsol": 0.673, "PBEsol with spin–orbit coupling": 0.589, "LDA": 0.616, "HSE06": 1.598}, "valence_and_conduction_edges_against_the_vacuum_above_eV": {"r²SCAN+rVV10": [-5.539, -4.491], "r²SCAN": [-5.532, -4.424], "PBEsol": [-5.229, -4.556], "PBEsol with spin–orbit coupling": [-5.124, -4.535], "LDA": [-5.372, -4.756], "HSE06": [-5.836, -4.238]}, "their_places": {"r²SCAN+rVV10": ["Γ", "Γ"], "PBEsol with spin–orbit coupling": ["Γ", "Γ"], "HSE06": ["Γ", "Y"]}}, "other_forms'_energies_on_that_lattice_meV_per_cell": {"with no polar shift": {"r²SCAN+rVV10": 0.94, "r²SCAN": 9.98, "PBEsol": 0.0, "LDA": 0.0, "HSE06": 8.78}, "with the cell's two metals shifted opposite ways": {"r²SCAN+rVV10": 0.6, "r²SCAN": 2.31, "PBEsol": "relaxes to no shift", "LDA": "relaxes to no shift"}}, "reversal_with_the_lattice_held": {"barrier_meV_per_cell": {"r²SCAN+rVV10": 0.7, "r²SCAN": 5.59}, "methods_agree_that_the_top_is_above_the_polar_form": "yes", "route": {"r²SCAN+rVV10": "By the form with the cell's two metals shifted opposite ways, which is its top to within 0.5 meV.", "r²SCAN": "By the form with the cell's two metals shifted opposite ways, with a top on each side of that."}, "r²SCAN+rVV10_path": {"note": "The second half is the first one's image. The band also made a detour and came back. Those images are left out, and the short cut that this leaves wasn't relaxed.", "distance_over_all_atoms_A": [0.0, 0.05, 0.1, null], "energy_meV_per_cell": [0.0, 0.7, 0.7, 0.6], "bonds_at_the_top_A": ["Nb: 1 O at 1.89, 1 O at 1.97, 2 I at 2.78, 2 I at 2.89", "Nb: 1 O at 1.91, 1 O at 1.94, 2 I at 2.78, 2 I at 2.89"], "largest_force_left_at_the_top_eV_per_A": 0.005}}, "r²SCAN+rVV10_structure_relaxed_from_a_polar_start": {"cell_A": [[3.8549, 0.0, 0.0], [0.0, 7.4361, 0.0], [0.0, 0.0, 19.0]], "fractional_positions": {"Nb": "0.0236 0.7923 0.5000; 0.0236 0.2077 0.5000", "O": "0.5110 0.7871 0.5000; 0.5110 0.2129 0.5000", "I": "0.0094 0.0000 0.6215; 0.0094 0.0000 0.3785; 0.0069 0.5000 0.6000; 0.0069 0.5000 0.4000"}}, "run_times": ["r²SCAN+rVV10 relaxation in VASP, 5 runs (8 atoms): 932 to 1,856 s each on 32 vCPUs (AMD EPYC, Intel Xeon).", "r²SCAN+rVV10 relaxation in VASP, 4 runs (8 atoms): 224 to 1,850 s each on 16 vCPUs (AMD EPYC, Intel Xeon).", "r²SCAN+rVV10 single point and bands in VASP (8 atoms): 696 s on 32 vCPUs (AMD EPYC).", "r²SCAN+rVV10 elastic band in VASP, 5 runs (8 atoms): 1,862 to 2,522 s each on 32 vCPUs (AMD EPYC).", "r²SCAN+rVV10 Berry phases in VASP (8 atoms): 1,122 s on 32 vCPUs (Intel Xeon).", "r²SCAN relaxation in VASP, 3 runs (8 atoms): 293 to 1,645 s each on 16 vCPUs (AMD EPYC).", "r²SCAN single point and bands in VASP (8 atoms): 316 s on 32 vCPUs (AMD EPYC).", "r²SCAN relaxation in VASP, 3 runs (8 atoms): 637 to 1,818 s each on 32 vCPUs (AMD EPYC, Intel Xeon).", "r²SCAN elastic band in VASP, 3 runs (8 atoms): 1,855 to 2,858 s each on 32 vCPUs (AMD EPYC, Intel Xeon).", "r²SCAN Berry phases in VASP (8 atoms): 1,008 s on 32 vCPUs (AMD EPYC).", "PBEsol relaxation in VASP, 4 runs (8 atoms): 328 to 1,890 s each on 8 vCPUs (AMD EPYC, Intel Xeon).", "PBEsol single point and bands in VASP (8 atoms): 573 s on 16 vCPUs (AMD EPYC).", "PBEsol single point and bands with spin–orbit coupling in VASP (8 atoms): 1,108 s on 32 vCPUs (AMD EPYC).", "PBEsol relaxation in VASP, 2 runs (8 atoms): 906 to 1,007 s each on 16 vCPUs (AMD EPYC).", "LDA relaxation in VASP, 4 runs (8 atoms): 266 to 2,030 s each on 8 vCPUs (AMD EPYC, Intel Xeon).", "LDA single point and bands in VASP (8 atoms): 337 s on 16 vCPUs (AMD EPYC).", "LDA relaxation in VASP, 2 runs (8 atoms): 913 to 1,163 s each on 16 vCPUs (AMD EPYC).", "HSE06 single point in VASP, 6 runs (8 atoms): 948 to 2,453 s each on 32 vCPUs (AMD EPYC, Intel Xeon).", "r²SCAN+rVV10 single points with spin in VASP (8 atoms): 913 s on 32 vCPUs (Intel Xeon).", "r²SCAN+rVV10 single points with spin in VASP (8 atoms): 1,649 s on 16 vCPUs (AMD EPYC).", "HSE06 Berry phases in VASP (8 atoms): 1,963 s on 16 vCPUs (Intel Xeon)."]}